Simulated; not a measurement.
{"formula": "CuAu9In2", "space_group": "P4/mmm", "property": "plasma frequency and Fermi velocity", "method": {"name": "r²SCAN", "program": "The DFT code and BoltzTraP2 26.3.1", "known_error": "In our tests on 28 metals, its plasma frequencies missed the measured ones by 13% in the median and were mostly too high, most of all in the magnets Fe and FeSn, at 1.7 and 2.6 times the measured."}, "notes": ["BoltzTraP2 interpolated the bands from 4224 irreducible k-points. The sums over the Fermi surface are at 300 K, without spin–orbit coupling. The plasma frequency is Drude's, unscreened. All electrons are taken to have one mean free path λ, which isn't calculated. Correlations that make electrons heavier are left out."], "structure": {"cell": {"a": 4.158, "c": 12.251}, "sites": [["Cu", "1a", 0, 0, 0], ["Au", "1c", 0.5, 0.5, 0], ["Au", "2e", 0, 0.5, 0.5], ["Au", "2h", 0.5, 0.5, 0.3271], ["Au", "4i", 0, 0.5, 0.1553], ["In", "2g", 0, 0, 0.3263]], "relaxed_in": "r²SCAN", "starting_structure": "a calculated one from the Alexandria database"}, "values": {"plasma_frequency_eV": 7.6, "rms_fermi_velocity_1e5_m_per_s": 11.1, "resistivity_times_mean_free_path_1e-16_ohm_m2": 9.83, "lowest_plasma_frequency_eV": 7.34, "highest_plasma_frequency_eV": 7.72, "resistivity_times_mean_free_path_along_best_axis_1e-16_ohm_m2": 9.44, "resistivity_times_mean_free_path_along_worst_axis_1e-16_ohm_m2": 10.7}, "ground_state": {"method": "r²SCAN", "program": "dft", "energy_above_hull_meV_per_atom": 25, "magnetic_order": "none"}, "notes_on_the_results": {"notes": ["The plasma frequency is 7.72 eV in the ab plane and 7.34 along c, with a root mean square of 7.60. On their own k-mesh, these sums have 0.31 states per eV and atom at the Fermi level.", "The resistivity times λ is 9.44 × 10⁻¹⁶ Ω m² in the ab plane and 10.7 along c, with a harmonic mean of 9.83."]}, "run_times": {"this_property": ["r²SCAN single point with band energies (12 atoms, 196 k-points, bands at 50 k-points): 28 s on 4 vCPUs (AMD EPYC).", "r²SCAN single point with band energies, 15 runs (12 atoms, 196 k-points): from 7 s (bands at 105 k-points) to 45 s (bands at 845 k-points) on 16 vCPUs, summing to 5.3 min.", "BoltzTraP2, band interpolation and Boltzmann transport, 5 runs (12 atoms, 7 bands): from 12 s (243 irreducible k-points) to 28 s (1,598 irreducible k-points) on 4 vCPUs (AMD EPYC), summing to 88 s.", "BoltzTraP2, band interpolation and Boltzmann transport (12 atoms, 7 bands, 4,224 irreducible k-points): 1.8 min on 32 vCPUs (AMD EPYC).", "Together these used 2.5 vCPU-hours."]}}